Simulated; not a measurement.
{"formula": "MgCu3", "space_group": "Pm-3m", "property": "Bader charges", "method": {"name": "r²SCAN, with Bader's analysis of the density", "program": "our DFT code", "known_error": "In our tests on over 100 crystals, our DFT code's and VASP's mean charges of an element differed by 0.01 e in the median, and by about 0.3 e at most, in perchlorates, where our DFT code's match a calculation with all the electrons."}, "notes": ["A Bader charge is not an oxidation state: in a salt it's usually smaller, and in an alloy it also counts how the atoms share the space.", "Our own script averages the atoms' charges, and gives any maximum of the density on a bond between two like atoms of a non-metal or metalloid to those atoms.", "Electrons between the atoms, as in an electride, count as an atom's unless the density has a maximum there."], "caution": "The crystal's structure or ground state is in some doubt; see the notes after the results.", "values": {"mean_charges_e": {"Mg": 1.58, "Cu": -0.53}, "mean_basin_volumes_Å3": {"Mg": 5.2, "Cu": 15.5}}, "structure": {"cell": {"a": 3.725}, "sites": [["Mg", "1a", 0, 0, 0], ["Cu", "3c", 0, 0.5, 0.5]], "relaxed_in": "r²SCAN", "starting_structure": "a calculated one from the Open Quantum Materials Database"}, "ground_state": {"method": "r²SCAN", "program": "our DFT code", "energy_above_hull_meV_per_atom": 71, "magnetic_order": "none"}, "notes_on_the_results": {"notes": ["The remaining notes are on the crystal's structure and ground state.", "Another structure of this formula, one built by analogy with a form of MgAu₃, in space group P6_3/mmc, lies 14 meV per atom below the crystal."]}, "run_times": {"this_property": ["Our DFT code, r²SCAN single point with Bader charges (4 atoms, 4,394 k-points): 14 s on 4 vCPUs (Intel Xeon)."]}}